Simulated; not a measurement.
{"formula": "Bi2S3", "space_group": "C2/m", "property": "large polarons", "method": {"name": "r²SCAN+rVV10, by Fröhlich's model and Feynman's solution of it, from the band masses, the Born charges and the vibrations at Γ, with the response to a field in r²SCAN", "program": "dft", "known_error": "In our tests on six simple semiconductors and halides, the electrons' coupling lay within 20% of the value that follows from measurements in five (listed by Devreese, arXiv:cond-mat/0004497) and was half of it in CuCl (whose measured phonon we took from memory), and holes, edges of d or f bands and compounds of Pb, Bi or Po weren't tested."}, "notes": ["Spin–orbit coupling is left out. Where an edge is made of the levels of Bi, other than s levels, it can change that carrier's mass severalfold, and the other values change with the mass.", "Masses are in electron masses, at the polar phonons' energy from each band edge, and α is the Fröhlich coupling. The model leaves out short-range forces, which can trap a carrier whatever its α.", "Here k is in the reciprocal vectors of the cell that is given.", "The remaining notes are on the crystal's structure and ground state.", "The ground state's two gaps alone don't show whether spin–orbit coupling has inverted the bands.", "Without spin–orbit coupling, the gap in r²SCAN+rVV10 of a compound of Pb, Bi or Po can be far wider than the real one, as it is in PbTe and Bi₂Te₃.", "With spin–orbit coupling a gap in r²SCAN+rVV10 is usually too narrow, unless the bands are inverted, so it needn't be nearer the real one than the gap without."], "caution": "Some of these results are doubtful; see the notes after them.", "values": {"electron_frohlich_coupling": 0.707, "electron_polaron_binding_meV": 20, "electron_polaron_mass_m_e": 0.23, "hole_frohlich_coupling": 1.57, "hole_polaron_binding_meV": 45, "hole_polaron_mass_m_e": 1.3, "mean_longitudinal_polar_phonon_meV": 28}, "structure": {"cell": {"a": 17.387, "b": 4.026, "c": 11.217, "beta": 95.25}, "sites": [["Bi", "4i", 0.1507, 0, 0.467], ["Bi", "4i", 0.1637, 0, 0.0784], ["Bi", "4i", 0.4804, 0, 0.202], ["S", "2a", 0, 0, 0], ["S", "4i", 0.0321, 0, 0.6459], ["S", "4i", 0.2947, 0, 0.3913], ["S", "4i", 0.3234, 0, 0.0865], ["S", "4i", 0.3633, 0, 0.7447]], "relaxed_in": "r²SCAN+rVV10", "starting_structure": "a calculated one from the Alexandria database"}, "ground_state": {"method": "r²SCAN+rVV10", "program": "dft", "energy_above_hull_meV_per_atom": 32, "magnetic_order": "none"}, "notes_on_the_results": {"notes": ["ε∞ is 12.00 and ε₀ is 59.3, and 1/ε∞ − 1/ε₀, as a mean over directions, is 0.0656. The longitudinal polar modes that screen most lie between 18 and 35 meV.", "Electrons, at the zone-boundary point k = (1, 0, 0): the conductivity mass is 0.20, and α uses ⟨√m⟩² = 0.23. Summed over the polar modes, α is 0.71, and with a mean phonon of 28 meV the length √(ħ/2mω) is 24.2 Å. The polaron is bound by 19.9 meV, and its mass is 0.23. With the band's anisotropy, the coupling is taken to add to the polaron's mass as α = 0.82 would in a round band. By direction and band, the masses run from about 0.11 to 0.53 or more, so one mass stands for them only roughly.", "Holes, at Γ: the conductivity mass is 0.80, and α uses ⟨√m⟩² = 1.2. Summed over the polar modes, α is 1.57, and with a mean phonon of 28 meV the length √(ħ/2mω) is 10.8 Å. The polaron is bound by 45.4 meV, and its mass is 1.3. With the band's anisotropy, the coupling is taken to add to the polaron's mass as α = 2.42 would in a round band. By direction and band, the masses run from about 0.29 to 4.9 or more, so one mass stands for them only roughly.", "With so narrow a calculated gap, ε∞ and a light band's mass can be far off, and the polarons' values with them.", "Spin–orbit coupling more than halves the gap in r²SCAN+rVV10, so these values, which leave it out, may be far off.", "The remaining notes are on the crystal's structure and ground state.", "The crystal lies 32 meV per atom above another structure of this formula, a measured one (COD 9003474) in space group Pnma."]}, "run_times": {"this_property": ["r²SCAN+rVV10 finite-difference Γ-point phonons with their ground state (15 atoms, 81 k-points): 3.7 min on 16 vCPUs (AMD EPYC).", "r²SCAN DFPT permittivity and Born charges with their ground state (15 atoms, 81 k-points, 384-point k-mesh for the density and further k-points of its own for the field's response): 2.5 min on 16 vCPUs (AMD EPYC).", "r²SCAN+rVV10 single point with band energies, 2 runs (15 atoms, 24 k-points, bands at 105 k-points): 13 to 16 s each on 16 vCPUs (AMD EPYC).", "r²SCAN+rVV10 single point with band energies (15 atoms, 24 k-points, bands at 15 k-points): 20 s on 4 vCPUs (AMD EPYC).", "Together these used 1.8 vCPU-hours."]}}